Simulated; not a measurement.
{"formula": "SrFeSbO5", "space_group": "C2/c", "property": "dielectric response", "method": {"name": "r²SCAN+U (U = 2.5 eV on Fe) finite displacements for the vibrations and the Born charges, by forces and Berry phases, and HSE06 perturbation theory for the electronic permittivity, at 0 K, in its magnetic order", "program": "dft", "known_error": "In our tests of this method on magnetic insulators in which HSE06 gave a value, most of them with a U, the electronic permittivity was typically 5% from the measured one (12 crystals, whose mean errors reached 10%), and the static one typically 7% (15, many measured at room temperature, whose mean errors reached 21%)."}, "notes": ["Perturbation theory here doesn't take r²SCAN with spin, so the electronic permittivity is HSE06's, on the same structure.", "The indices and the reflectance, at normal incidence, hold well below the gap and above the vibrations, and the polarisability is by Clausius and Mossotti's relation. A single permittivity is a mean over directions, and the single index and the reflectance follow from the mean electronic permittivity. The principal indices are listed lowest first, and the birefringence is their spread.", "Tensors have x along a and y in the plane of a and b, and a Born tensor is that of the atom at its site's listed position, with a row for each direction of the field. An element's sites are numbered in the structure's order.", "The listed frequencies are harmonic, at Γ and transverse, with each degenerate set given once. Stability away from Γ wasn't calculated.", "The values leave out spin–orbit coupling.", "The remaining notes are on the crystal's structure and ground state.", "In our tests on oxides, the gap in r²SCAN with a U missed measured ones by 0.5 eV on average, and was about as often too wide as too narrow.", "r²SCAN+U can choose the wrong magnetic order, or give one to a crystal that really has none."], "values": {"static_permittivity": 11.3, "electronic_permittivity": 3.7, "ionic_permittivity": 7.6, "refractive_index": 1.92, "principal_refractive_indices": [1.866, 1.932, 1.973], "birefringence": 0.107, "reflectance_below_the_gap": 0.1, "electronic_polarisability_Å3_per_formula_unit": 12.4, "static_permittivity_tensor": [[11.3, 0, -2.0], [0, 9.74, 0], [-2.0, 0, 12.8]], "electronic_permittivity_tensor": [[3.59, 0, 0.12], [0, 3.89, 0], [0.12, 0, 3.63]], "born_charges_e": [{"site": "Sr", "mean": 2.51, "tensor": [[2.52, 0, 0.14], [0, 2.73, 0], [0.08, 0, 2.27]]}, {"site": "Fe", "mean": 2.91, "tensor": [[2.59, 0, 0.45], [0, 3.32, 0], [-0.16, 0, 2.81]]}, {"site": "Sb", "mean": 5.22, "tensor": [[5.05, 0.54, -0.29], [0.72, 5.21, -0.12], [0.62, 0.03, 5.41]]}, {"site": "O1", "mean": -2.18, "tensor": [[-1.68, 0, 0.74], [0, -1.95, 0], [0.56, 0, -2.91]]}, {"site": "O2", "mean": -2.1, "tensor": [[-1.83, 0.37, 0.23], [0.44, -2.52, -0.65], [0.18, -0.61, -1.96]]}, {"site": "O3", "mean": -2.13, "tensor": [[-2.41, -0.72, -0.75], [-0.66, -2.13, -0.43], [-0.73, -0.43, -1.84]]}], "infrared_active_frequencies_cm-1": [70, 135, 146, 167, 200, 217, 218, 242, 262, 270, 283, 300, 313, 383, 388, 418, 451, 453, 463, 616, 644, 662, 753, 755], "permittivity_that_each_adds": [1.92, 0.06, 0.0, 0.26, 0.18, 0.19, 0.4, 0.11, 0.13, 0.05, 0.68, 0.51, 0.93, 0.21, 0.08, 0.03, 0.08, 0.34, 0.36, 0.3, 0.34, 0.36, 0.08, 0.0], "other_optical_frequencies_cm-1": [61, 77, 130, 146, 192, 208, 222, 242, 281, 310, 356, 397, 399, 433, 467, 492, 584, 607, 612, 759, 813], "highest_polar_longitudinal_frequency_cm-1": 812}, "structure": {"cell": {"a": 6.887, "b": 9.395, "c": 7.4, "beta": 113.45}, "sites": [["Sr", "4e", 0, 0.3328, 0.25], ["Fe", "4e", 0, 0.6869, 0.25], ["Sb", "4a", 0, 0, 0], ["O", "4e", 0, 0.0696, 0.25], ["O", "8f", 0.0979, 0.1963, 0.5974], ["O", "8f", 0.1994, 0.4416, 0.9185]], "relaxed_in": "r²SCAN+U (U = 2.5 eV on Fe)", "starting_structure": "a calculated one from the Alexandria database"}, "ground_state": {"method": "r²SCAN+U", "program": "dft", "energy_above_hull_meV_per_atom": 18, "magnetic_order": "antiferromagnetic"}, "notes_on_the_results": {"notes": ["Of the 7.60 that the ions add to the mean permittivity, 1.92 comes from the vibration at 70 cm⁻¹ (kinetic energy 67% Sr, 21% Sb and 11% O), 0.93 from that at 313 cm⁻¹ (66% O and 26% Sb) and 0.68 from that at 283 cm⁻¹ (76% O and 15% Sb). The polar vibrations' mean frequency, weighted by what each adds and taken over inverse squares, is 129 cm⁻¹.", "The lowest optical vibration's kinetic energy is 86% Sr and 13% O, and the highest one's 97% O.", "The structure's symmetry forbids piezoelectricity.", "For comparison, the crystal was relaxed again and calculated wholly in PBEsol, with a U of 3.5 eV on Fe. Its volume there is 0.2% smaller. Its gap on the k-mesh is then 2.21 eV. That gives a mean electronic permittivity of 4.45 and a static one of 12.9, with the lowest vibration at 54 cm⁻¹. That relaxation, and any run in PBEsol with phonons or Berry phases, count in this record's times, but not in its values."]}, "run_times": {"this_property": ["r²SCAN+U finite-difference Γ-point phonons with their ground state (32 atoms, 40 k-points, spin-polarised): 38 s on one H100 GPU.", "r²SCAN+U single point with Berry-phase polarisation, 18 runs (32 atoms, 60 k-points, spin-polarised): 1.7 to 6.5 min each on 4 vCPUs, summing to 44 min.", "r²SCAN+U single point with Berry-phase polarisation, 4 runs (32 atoms, 60 k-points, spin-polarised): 4 to 5 s each on one H100 GPU, summing to 18 s.", "r²SCAN+U single point with Berry-phase polarisation, 3 runs (32 atoms, 60 k-points, spin-polarised): 33 to 37 s each on 16 vCPUs (AMD EPYC), summing to 1.7 min.", "HSE06 single point (32 atoms, 12 k-points, spin-polarised): 39 s on 16 vCPUs (AMD EPYC).", "HSE06 DFPT permittivity and Born charges with their ground state (32 atoms, 12 k-points, further k-points of its own for the field's response, spin-polarised): 6.0 min on 32 vCPUs (AMD EPYC).", "PBEsol+U single point, 2 runs (32 atoms, spin-polarised): 15 s (24 k-points) and 1.7 min (90 k-points) on 4 vCPUs.", "PBEsol+U relaxation (32 atoms, 24 k-points, spin-polarised, 5 steps): 79 s on 4 vCPUs (AMD EPYC 7R13).", "PBEsol+U single point with band energies, 2 runs (32 atoms, 90 k-points, spin-polarised): 1.9 min (bands at 5 k-points) and 2.5 min (bands at 70 k-points) on 4 vCPUs.", "PBEsol+U DFPT Γ-point phonons, permittivity and Born charges with their ground state (32 atoms, 40 k-points, further k-points of its own for the field's response, spin-polarised): 7.3 min on 16 vCPUs (AMD EPYC).", "Together these used 9.3 vCPU-hours and 56 s of an H100."]}}